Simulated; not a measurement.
{"formula": "Ir2AuBe3", "space_group": "P4/mmm", "property": "electric field gradients and quadrupole couplings", "method": {"name": "r²SCAN", "program": "dft", "known_error": "These runs use's own PAW data, which differ from the ground state's."}, "notes": ["The gradients are for atoms at rest. Vzz is the tensor's principal value of largest size. A coupling is the size of eQVzz/h, for the isotope's tabulated quadrupole moment Q (Stone, IAEA, INDC(NDS)-0833, 2021). A site's number counts its element's sites in the structure's order.", "Spin–orbit coupling is left out, which can move the gradients at and beside Ir and Au. In our tests it moved some heavy elements' by next to nothing, and Bi's in Bi₂Se₃ by over half."], "structure": {"cell": {"a": 2.859, "c": 8.417}, "sites": [["Ir", "2g", 0, 0, 0.3355], ["Au", "1a", 0, 0, 0], ["Be", "1d", 0.5, 0.5, 0.5], ["Be", "2h", 0.5, 0.5, 0.2011]], "relaxed_in": "r²SCAN", "starting_structure": "a calculated one from the Alexandria database"}, "values": {"sites": {"Ir": {"Vzz_1e21_V_per_m2": 6.71, "asymmetry": 0.0, "isotope": "191Ir", "quadrupole_coupling_size_MHz": 132, "highest_NQR_line_MHz": 66.2}, "Au": {"Vzz_1e21_V_per_m2": -23.2, "asymmetry": 0.0, "Vzz_axis": "along c (towards a neighbouring Ir)", "isotope": "197Au", "quadrupole_coupling_size_MHz": 307, "highest_NQR_line_MHz": 154}, "Be1": {"Vzz_1e21_V_per_m2": -0.02}, "Be2": {"Vzz_1e21_V_per_m2": 0.28, "asymmetry": 0.0, "isotope": "9Be", "quadrupole_coupling_size_MHz": 0.36, "highest_NQR_line_MHz": 0.18}}}, "ground_state": {"method": "r²SCAN", "program": "dft", "energy_above_hull_meV_per_atom": 0, "magnetic_order": "none"}, "notes_on_the_results": {"notes": ["By Löwdin's projections in the DFT code, Au's d orbitals hold 9.53 electrons, and dxy + dx²−y² − (dxz + dyz)/2 − dz² is +0.06, with z along the axis of Vzz. These counts move charge from anions to cations, so they compare only between sites with like neighbours, and to about 0.03 electron. A positive imbalance makes Vzz more positive, but uneven p orbitals, which aren't counted, often outweigh it.", "The gradient at Au is less sure than the known error says. Those of linear gold(I) were 11 to 38% too small, and those of square-planar gold(III) up to 1.9 mm/s off, most of all where the measured one is near zero.", "The gradient at Ir is less sure than the known error says.", "At Ir, Be1 and Be2, a coarser mesh of k-points may change the gradient by up to a quarter, or by 0.04 × 10²¹ V/m² where it is small.", "At Be1 the asymmetry comes out as 0.00, and 9Be's coupling and highest NQR line as 0.023 and 0.011 MHz. Only Vzz is given as a value, and it shows only that the gradient is near zero, since in a metal so small a one may be mostly the k-mesh's noise."]}, "run_times": {"this_property": ["r²SCAN single point with electric field gradients (6 atoms, 5,488 k-points): 36 s on 4 vCPUs (Intel Xeon).", "r²SCAN single point with electric field gradients on a coarser k-mesh as a check (6 atoms, 2,560 k-points): 13 s on 4 vCPUs (Intel Xeon).", "r²SCAN single point (6 atoms, 1,152 k-points): 13 s on 4 vCPUs (Intel Xeon).", "Together these used 4.1 vCPU-minutes."]}}